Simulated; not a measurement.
{"formula": "YScO2Te", "space_group": "P2_1/m", "property": "Seebeck coefficient against doping and temperature", "of": {"carriers": "electrons"}, "method": {"name": "Boltzmann equation at a constant relaxation time, on HSE06's bands with spin–orbit coupling, as our own script fitted them to its levels and r²SCAN's", "program": "The DFT code and BoltzTraP2 26.3.1", "known_error": "In our only tests with gaps over 1 eV in r²SCAN, on three oxides and TiCoSb, whose gaps reach 2.2 eV, it fell short of all 14 measured coefficients, typically by a third."}, "notes": ["BoltzTraP2 interpolated the bands from 542 k-points that symmetry leaves distinct, and misses further points near the edges by about 1 meV.", "Each mass is that of one parabolic band with as many electrons and the same conductivity or Seebeck coefficient.", "The values without an axis are for grains of all orientations side by side. In so low a symmetry the axes are the conductivity's principal ones, which are found anew at each doping and temperature.", "While one sign of carrier conducts, the coefficient depends on how the relaxation time changes with energy, and not on its length. The second set of values has scattering in proportion to the density of states, which in doped crystals missed measurements by more, nearly always falling short, and sometimes had the wrong sign.", "The highest power factor is sought among the dopings of 10¹⁷ to 10²¹ per cm³ that give the coefficient the carriers' own sign, and leave the Fermi level within 0.5 eV of the gap.", "Doping only moves the Fermi level in the static crystal's bands, which is crude at 10²¹ per cm³. Phonon drag and polarons are left out, and whether the crystal can be so doped or so heated isn't calculated.", "The remaining notes are on the crystal's structure and ground state.", "The gap in r²SCAN is typically 20 to 30% too narrow, by our tests."], "caution": "Some of these results are doubtful; see the notes after them.", "structure": {"cell": {"a": 6.634, "b": 3.987, "c": 7.454, "beta": 108.28}, "sites": [["Y", "2e", 0.177, 0.25, 0.4276], ["Sc", "2e", 0.1423, 0.25, 0.9147], ["O", "2e", 0.982, 0.25, 0.6309], ["O", "2e", 0.9812, 0.25, 0.1092], ["Te", "2e", 0.5409, 0.25, 0.2455]], "relaxed_in": "r²SCAN", "starting_structure": "a calculated one from the Alexandria database"}, "values": {"net_doping_per_cm3": [1e+18, 1e+19, 1e+20, 1e+21], "seebeck_coefficient_microvolt_per_K": {"300 K": [-501, -305, -130, -39], "600 K": [-594, -397, -208, -76], "900 K": [-653, -456, -263, -108]}, "seebeck_coefficient_with_scattering_by_density_of_states_microvolt_per_K": {"300 K": [-449, -255, -91, 7], "600 K": [-537, -340, -153, -16], "900 K": [-588, -390, -197, -41]}, "seebeck_coefficient_by_axis_microvolt_per_K": {"best conducting": {"300 K": [-501, -305, -128, -32], "600 K": [-590, -392, -203, -64], "900 K": [-643, -445, -252, -92]}, "second": {"300 K": [-500, -304, -130, -49], "600 K": [-599, -402, -215, -94], "900 K": [-668, -471, -279, -132]}, "third": {"300 K": [-502, -307, -131, -38], "600 K": [-597, -399, -210, -73], "900 K": [-656, -458, -265, -103]}}, "conductivity_over_relaxation_time_1e18_per_ohm_m_s": {"300 K": [0.044, 0.44, 4.2, 32], "600 K": [0.041, 0.41, 3.9, 31], "900 K": [0.037, 0.37, 3.6, 29]}, "conductivity_over_relaxation_time_by_axis_1e18_per_ohm_m_s": {"best conducting": {"300 K": [0.067, 0.67, 6.5, 46], "600 K": [0.062, 0.61, 5.9, 43], "900 K": [0.054, 0.54, 5.2, 39]}, "second": {"300 K": [0.037, 0.37, 3.6, 31], "600 K": [0.035, 0.35, 3.4, 30], "900 K": [0.033, 0.33, 3.2, 30]}, "third": {"300 K": [0.027, 0.27, 2.6, 20], "600 K": [0.026, 0.26, 2.5, 20], "900 K": [0.023, 0.23, 2.3, 18]}}, "undoped_seebeck_coefficient_microvolt_per_K": {"900 K": 189}, "undoped_seebeck_coefficient_with_scattering_by_density_of_states_microvolt_per_K": {"900 K": 255}, "undoped_seebeck_coefficient_by_axis_microvolt_per_K": {"best conducting": {"900 K": 747}, "second": {"900 K": -576}, "third": {"900 K": -871}}, "undoped_conductivity_over_relaxation_time_1e18_per_ohm_m_s": {"900 K": 4.9e-05}, "undoped_conductivity_over_relaxation_time_by_axis_1e18_per_ohm_m_s": {"best conducting": {"900 K": 8.8e-05}, "second": {"900 K": 4.1e-05}, "third": {"900 K": 1.7e-05}}, "undoped_carriers_of_each_sign_per_cm3": {"900 K": 570000000000000.0}, "fermi_level_above_the_conduction_band_bottom_eV": {"300 K": [-0.09, -0.02, 0.06, 0.29], "600 K": [-0.23, -0.11, 0.03, 0.27], "900 K": [-0.4, -0.22, -0.03, 0.25]}, "conductivity_mass_in_electron_masses": {"300 K": [0.64, 0.65, 0.67, 0.87], "600 K": [0.69, 0.7, 0.71, 0.91], "900 K": [0.77, 0.77, 0.79, 0.97]}, "seebeck_mass_in_electron_masses": {"300 K": [1.1, 1.1, 1.1, 1.3], "600 K": [1.1, 1.1, 1.1, 1.3], "900 K": [1.1, 1.2, 1.2, 1.3]}, "highest_power_factor_over_relaxation_time_1e10_W_per_m_K2_s": {"300 K": 7.1, "600 K": 19, "900 K": 35}, "doping_at_that_power_factor_per_cm3": {"300 K": 9e+19, "600 K": 3e+20, "900 K": 6e+20}, "seebeck_coefficient_at_that_power_factor_microvolt_per_K": {"300 K": -137, "600 K": -133, "900 K": -135}, "gap_of_these_bands_eV": 1.94}, "ground_state": {"method": "r²SCAN", "program": "dft", "energy_above_hull_meV_per_atom": 4, "magnetic_order": "none"}, "notes_on_the_results": {"notes": ["The bands are r²SCAN's, corrected by a fit to HSE06's own levels at 42 k-points. Near the edges the fit misses a point that is left out of it by about 3 meV, on average.", "The bands have a gap of 1.94 eV, against a gap of 1.54 eV in r²SCAN with spin–orbit coupling.", "Within 0.3 eV of their bottom, the conduction bands have minima at a point near k = (0.5, 0.45, −0.5) (2 valleys). Here k is in the reciprocal axes of the conventional cell. Valleys with a barrier of under 15 meV between them count as one.", "The undoped values hang on the gap, and the coefficient above all on the assumption that electrons and holes have the same relaxation time. At 900 K they hold only for a perfect crystal, since a real one's defects can outnumber so few carriers. At 900 K the coefficient can be tens of μV/K off, since the sums count no state over 18 kT from the Fermi level. At 300 and 600 K the gap is too wide for the sums to give them."]}, "run_times": {"this_property": ["r²SCAN+SOC single point with band energies, 9 runs (10 atoms, 50 k-points): from 6 s (bands at 15 k-points) to 46 s (bands at 128 k-points) on 16 vCPUs, summing to 3.3 min.", "Gaussian-process model of a hybrid's correction to the bands, 3 runs: 1 s each on 4 vCPUs (AMD EPYC), summing to 3 s.", "HSE06+SOC single point with band energies, 2 runs (10 atoms, 30 k-points, light settings): 74 s (bands at 12 k-points) and 2.0 min (bands at 18 k-points) on 16 vCPUs (Intel Xeon).", "BoltzTraP2, band interpolation and Boltzmann transport (10 atoms, 9 bands, 542 irreducible k-points): 24 s on 4 vCPUs (AMD EPYC).", "BoltzTraP2, band interpolation and search for valleys (10 atoms, 9 bands, 542 irreducible k-points): 20 s on 4 vCPUs (AMD EPYC).", "Together these used 1.8 vCPU-hours."]}}